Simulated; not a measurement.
{"material": "amorphous Al₀.₅Zr₀.₅O₁.₂₇N₀.₃₂ on monolayer MoSe₂", "family": "amorphous insulators on monolayer channels", "design": {"channel": "MoSe2", "host": "Zr", "guest": "Al", "share": 0.5, "nitrogen": 0.2}, "what": "one periodic stack of amorphous Al₀.₅Zr₀.₅O₁.₂₇N₀.₃₂ and monolayer MoSe₂, with two interfaces", "formula": "Al26Mo12Zr26H8N18O68Se24", "method": "A stack is periodic, with one perfect trigonal prismatic sheet of 12 formula units between the two faces of a film of the insulator. The film was melted and quenched alone by the learned potential PET-MAD, with every mass set to 25 u, and four hydrogens on each face, which extra anions balance (two H₂O in an oxide). Restraints kept it within 21 Å, the anions apart, and each hydrogen on an anion near its face. That potential, with D3's dispersion, laid the sheet on the film and set the stack's height. Then r²SCAN+rVV10 relaxed its atoms for up to about eight steps at Γ, and r²SCAN at one other k-point lined up the sheet and the film's middle by the potentials at their atoms. The insulator's edges are medians over 6 cells of the glass alone, which PET-MAD quenched and r²SCAN relaxed. They are from PBE0 with 1/ε∞ of exact exchange, in one snapshot of PET-MAD's zero-point and 300 K vibrations. The sheet is cut from the 2H crystal, as r²SCAN+rVV10 relaxes that. Its edges are the free sheet's in HSE06, each moved as spin–orbit coupling moves r²SCAN's. The code is our DFT code, but for the crystal, the spin–orbit shifts and the glass's ε∞, which are VASP's.", "check_against_measurements": {"summary": "This method failed its check, against 20 barriers for holes by photoemission on MoS₂ and WS₂ of one or more layers. A change of insulator was 1.31 eV off (root mean square), where 0.5 was allowed and predicting no change gives 1.28. The values were 1.0 eV off, and the worst, one each of TiO₂ and ZnO, 2.5 eV. Three changes of channel on silica were 0.95 eV off, against 0.57. Six conduction edges by internal photoemission were from 0.4 eV too low to 1.4 eV too high. These figures are from before hydrogen was tethered to the anions in the melt. The channel's gap, which the barrier for electrons subtracts, is unchecked, as are the density, the permittivity and the bonds.", "properties": {}}, "caveats": ["The barriers rest on the dipoles of the film's faces, which the potential and the assumed amount of hydrogen set, and the standard errors leave that out. The potential feels no long-range field, and nothing keeps a film unpolarised. So a stack's barriers are for the film's middle, between faces whose own can differ by 2 eV. An insulator that is grown on a sheet may meet it quite differently, and its screening of the sheet's gap isn't included.", "A stack has a gap if r²SCAN gives it over 0.3 eV at its one k-point. The others are averaged in, and the mean is unsound if they are the majority.", "By our own rule, a cell is partly crystallised if its cations' strongest Bragg peak is over half a perfect crystal's. Glassy ones have 0.15 to 0.4 of it, and some lie between.", "The hybrid's gaps of these glasses can miss those of real films by about 2 eV either way. Silica's is 9.9 eV against a measured 8.9 (Afanas'ev and Stesmans, 2000).", "The quick quench leaves defects in some films, such as molecules of water, or silicon with under four anions."], "this_stack": {"electron_barrier_ev": 1.908, "hole_barrier_ev": 1.212, "r2scan_gap_at_one_k_point_ev": 1.357}, "mean_of_all_stacks": {"electron_barrier_ev": 1.454, "hole_barrier_ev": 1.669, "percent_with_a_gap": 100.0}, "partly_crystallised": false, "strongest_bragg_peak_of_the_cations": 0.211, "closest_pair_across_without_hydrogen": {"atoms": "Se–O", "angstrom": 3.04}, "hydrogens_on_no_anion": 0, "oxygens_with_two_or_more_hydrogens": 0, "quench_ps": 14.1, "structure_from_learned_potential": {"lattice_angstrom": [[11.46, 0.0, 0.0], [-5.73, 9.924, 0.0], [0.0, 0.0, 25.582]], "sites_fractional": [["Mo", 0.1402, 0.6437, 0.0548], ["Se", 0.8047, 0.3079, 0.9904], ["Se", 0.808, 0.3091, 0.1203], ["Mo", 0.3076, 0.976, 0.0566], ["Se", 0.9737, 0.6431, 0.9908], ["Se", 0.9746, 0.6415, 0.1207], ["Mo", 0.1405, 0.1421, 0.056], ["Se", 0.8087, 0.8086, 0.9928], ["Se", 0.8077, 0.8089, 0.1212], ["Mo", 0.3083, 0.4742, 0.0552], ["Se", 0.973, 0.1393, 0.9905], ["Se", 0.9737, 0.1426, 0.1204], ["Mo", 0.4736, 0.8087, 0.0565], ["Se", 0.1405, 0.475, 0.9904], ["Se", 0.137, 0.472, 0.116], ["Mo", 0.474, 0.3089, 0.0564], ["Se", 0.1415, 0.9755, 0.9918], ["Se", 0.1413, 0.9768, 0.1212], ["Mo", 0.6405, 0.6414, 0.0567], ["Se", 0.3078, 0.3076, 0.9909], ["Se", 0.3069, 0.3091, 0.1208], ["Mo", 0.8075, 0.9758, 0.0564], ["Se", 0.4747, 0.6425, 0.9918], ["Se", 0.4724, 0.6406, 0.121], ["Mo", 0.6408, 0.1425, 0.0564], ["Se", 0.3088, 0.8108, 0.9912], ["Se", 0.3056, 0.8074, 0.1208], ["Mo", 0.808, 0.4755, 0.0558], ["Se", 0.474, 0.1423, 0.992], ["Se", 0.4743, 0.1429, 0.1211], ["Mo", 0.9757, 0.8091, 0.0567], ["Se", 0.6407, 0.4758, 0.9917], ["Se", 0.6413, 0.4752, 0.1211], ["Mo", 0.97, 0.3048, 0.0543], ["Se", 0.6404, 0.9754, 0.9919], ["Se", 0.6404, 0.9754, 0.1212], ["O", 0.1725, 0.1663, 0.4191], ["O", 0.0307, 0.2921, 0.2464], ["Al", 0.3477, 0.7497, 0.7511], ["O", 0.189, 0.9446, 0.5915], ["Al", 0.2215, 0.4416, 0.8066], ["N", 0.0987, 0.4086, 0.6831], ["Al", 0.1503, 0.0464, 0.6364], ["Al", 0.899, 0.6486, 0.3028], ["O", 0.8888, 0.9999, 0.3611], ["O", 0.8449, 0.503, 0.3425], ["N", 0.2424, 0.75, 0.6126], ["N", 0.9746, 0.3678, 0.5], ["Al", 0.4303, 0.525, 0.7398], ["O", 0.376, 0.8533, 0.2888], ["Zr", 0.6112, 0.9771, 0.7449], ["O", 0.6206, 0.0297, 0.6279], ["O", 0.7922, 0.0144, 0.72], ["Zr", 0.5757, 0.5544, 0.3169], ["Zr", 0.7589, 0.8942, 0.4232], ["Zr", 0.2172, 0.1618, 0.7479], ["O", 0.1846, 0.4243, 0.423], ["O", 0.5469, 0.0909, 0.3678], ["O", 0.6667, 0.148, 0.5309], ["O", 0.3245, 0.5889, 0.7678], ["Zr", 0.337, 0.2443, 0.3273], ["O", 0.5041, 0.0552, 0.7147], ["O", 0.4859, 0.9161, 0.4924], ["Zr", 0.0861, 0.8306, 0.7359], ["Zr", 0.8419, 0.6005, 0.4132], ["Al", 0.336, 0.2007, 0.4613], ["Al", 0.2987, 0.6562, 0.5694], ["N", 0.6666, 0.7686, 0.3535], ["O", 0.4576, 0.1556, 0.4923], ["O", 0.0122, 0.5426, 0.4289], ["Zr", 0.7836, 0.5238, 0.5745], ["O", 0.7344, 0.9494, 0.5557], ["Zr", 0.6878, 0.2991, 0.342], ["O", 0.9223, 0.7607, 0.3578], ["O", 0.2868, 0.0534, 0.318], ["O", 0.5212, 0.4368, 0.7206], ["Al", 0.5142, 0.7251, 0.648], ["Zr", 0.9738, 0.3799, 0.6184], ["N", 0.1506, 0.2505, 0.3201], ["N", 0.0512, 0.4157, 0.7914], ["O", 0.3961, 0.4127, 0.5951], ["O", 0.7656, 0.6708, 0.2806], ["O", 0.9204, 0.7192, 0.6045], ["Al", 0.0662, 0.0564, 0.4693], ["O", 0.6955, 0.792, 0.6465], ["Al", 0.6349, 0.7632, 0.5444], ["N", 0.257, 0.2315, 0.6652], ["Zr", 0.1919, 0.6882, 0.2805], ["Al", 0.4453, 0.7576, 0.4654], ["O", 0.0537, 0.1855, 0.5021], ["Zr", 0.5925, 0.0963, 0.4463], ["Al", 0.5832, 0.2122, 0.7568], ["O", 0.4598, 0.8105, 0.6937], ["N", 0.4152, 0.7713, 0.3945], ["O", 0.5665, 0.6313, 0.7825], ["N", 0.9685, 0.9747, 0.6438], ["N", 0.1779, 0.7175, 0.7421], ["Al", 0.5417, 0.1906, 0.5536], ["Al", 0.4796, 0.4309, 0.4194], ["Al", 0.5697, 0.957, 0.561], ["O", 0.1926, 0.5397, 0.3271], ["O", 0.3994, 0.4482, 0.3632], ["O", 0.5824, 0.3659, 0.557], ["N", 0.2789, 0.6224, 0.4944], ["O", 0.7171, 0.172, 0.7749], ["O", 0.7905, 0.2401, 0.2996], ["O", 0.3813, 0.3752, 0.2639], ["O", 0.9162, 0.4953, 0.7143], ["O", 0.646, 0.3075, 0.6975], ["Al", 0.2549, 0.4048, 0.6432], ["O", 0.2061, 0.0595, 0.4983], ["Zr", 0.2829, 0.9343, 0.5098], ["O", 0.8473, 0.5558, 0.4958], ["O", 0.4307, 0.2568, 0.4023], ["Zr", 0.3592, 0.9363, 0.6439], ["N", 0.4855, 0.7539, 0.5794], ["Al", 0.4994, 0.4566, 0.5388], ["O", 0.9926, 0.5528, 0.576], ["O", 0.6487, 0.6162, 0.548], ["O", 0.0258, 0.6802, 0.2593], ["O", 0.564, 0.356, 0.3109], ["O", 0.1241, 0.9747, 0.783], ["Al", 0.6683, 0.2042, 0.6495], ["Al", 0.8541, 0.7897, 0.6511], ["N", 0.6589, 0.3991, 0.7941], ["O", 0.1995, 0.4669, 0.5844], ["O", 0.4042, 0.5558, 0.673], ["O", 0.5996, 0.7605, 0.4756], ["O", 0.9351, 0.1967, 0.5918], ["N", 0.7507, 0.0614, 0.4471], ["Al", 0.8379, 0.8411, 0.322], ["O", 0.9133, 0.9085, 0.4632], ["O", 0.2177, 0.9776, 0.6873], ["O", 0.9082, 0.9648, 0.2694], ["Zr", 0.3397, 0.9416, 0.3568], ["O", 0.6875, 0.5228, 0.6456], ["N", 0.3213, 0.3637, 0.7859], ["Zr", 0.8215, 0.0245, 0.6384], ["Zr", 0.2427, 0.4255, 0.2768], ["Al", 0.4834, 0.3623, 0.7864], ["O", 0.4291, 0.9927, 0.5684], ["N", 0.482, 0.8487, 0.8004], ["Zr", 0.907, 0.1481, 0.3085], ["O", 0.3121, 0.9481, 0.4328], ["O", 0.9591, 0.2628, 0.3811], ["Al", 0.0877, 0.7477, 0.5863], ["Zr", 0.5225, 0.8011, 0.323], ["O", 0.8831, 0.7262, 0.7125], ["Al", 0.1205, 0.2713, 0.3873], ["Al", 0.0069, 0.5565, 0.5028], ["N", 0.6547, 0.5405, 0.4018], ["O", 0.0509, 0.1749, 0.7569], ["Zr", 0.7541, 0.5112, 0.7202], ["Al", 0.0829, 0.5311, 0.73], ["O", 0.4168, 0.1906, 0.7714], ["O", 0.3027, 0.5393, 0.8658], ["Zr", 0.8625, 0.1583, 0.5152], ["N", 0.3847, 0.385, 0.4831], ["Zr", 0.2149, 0.6174, 0.4008], ["O", 0.6837, 0.9848, 0.2918], ["O", 0.7467, 0.3047, 0.4203], ["O", 0.454, 0.6272, 0.2853], ["O", 0.774, 0.347, 0.6052], ["Al", 0.9214, 0.3549, 0.4284], ["Zr", 0.4847, 0.3442, 0.6472], ["O", 0.113, 0.7478, 0.5143], ["Zr", 0.4996, 0.7035, 0.8364], ["O", 0.6443, 0.7864, 0.8865], ["O", 0.2203, 0.568, 0.226], ["O", 0.8304, 0.2225, 0.6717], ["O", 0.172, 0.7443, 0.3558], ["Zr", 0.1954, 0.4052, 0.5012], ["Zr", 0.9244, 0.2352, 0.7412], ["O", 0.4982, 0.1796, 0.6234], ["H", 0.179, 0.5431, 0.1917], ["H", 0.8958, 0.9387, 0.2333], ["H", 0.9833, 0.3268, 0.2264], ["H", 0.6545, 0.0479, 0.2824], ["H", 0.2759, 0.5118, 0.9015], ["H", 0.719, 0.8108, 0.9097], ["H", 0.0041, 0.4343, 0.8213], ["H", 0.7106, 0.4117, 0.8277]]}, "structure_after_r2scan": {"lattice_angstrom": [[11.46, 0.0, 0.0], [-5.73, 9.924, 0.0], [0.0, 0.0, 25.582]], "sites_fractional": [["Mo", 0.0328, 0.5826, 0.0641], ["Se", 0.6982, 0.2473, 0.9992], ["Se", 0.7, 0.248, 0.1294], ["Mo", 0.2001, 0.9159, 0.0648], ["Se", 0.8665, 0.5828, 0.9995], ["Se", 0.8664, 0.5813, 0.13], ["Mo", 0.0333, 0.0821, 0.0648], ["Se", 0.7013, 0.7479, 0.0001], ["Se", 0.7002, 0.7481, 0.1303], ["Mo", 0.2002, 0.4144, 0.0642], ["Se", 0.866, 0.0797, 0.9993], ["Se", 0.8657, 0.0813, 0.1295], ["Mo", 0.3666, 0.7486, 0.0647], ["Se", 0.0331, 0.4151, 0.999], ["Se", 0.0298, 0.4124, 0.1269], ["Mo", 0.3669, 0.2484, 0.0649], ["Se", 0.033, 0.9151, 0.0], ["Se", 0.0338, 0.9159, 0.1301], ["Mo", 0.5354, 0.5813, 0.0645], ["Se", 0.2004, 0.2479, 0.9996], ["Se", 0.2, 0.2489, 0.13], ["Mo", 0.6997, 0.914, 0.0647], ["Se", 0.3682, 0.582, 0.0], ["Se", 0.3691, 0.5813, 0.1286], ["Mo", 0.5328, 0.0812, 0.0648], ["Se", 0.2003, 0.7495, 0.9996], ["Se", 0.1998, 0.7493, 0.1295], ["Mo", 0.7005, 0.415, 0.0645], ["Se", 0.3667, 0.0819, 0.9998], ["Se", 0.3667, 0.0818, 0.1301], ["Mo", 0.8669, 0.7485, 0.0653], ["Se", 0.5337, 0.4143, 0.9995], ["Se", 0.5344, 0.4148, 0.1299], ["Mo", 0.8644, 0.2461, 0.0635], ["Se", 0.5333, 0.915, 0.9998], ["Se", 0.533, 0.9144, 0.13], ["O", 0.2327, 0.187, 0.4088], ["O", 0.0182, 0.2813, 0.2471], ["Al", 0.3849, 0.7656, 0.749], ["O", 0.2207, 0.9611, 0.5875], ["Al", 0.2586, 0.4563, 0.8043], ["N", 0.1269, 0.4172, 0.6786], ["Al", 0.1847, 0.0612, 0.6335], ["Al", 0.9001, 0.6526, 0.3038], ["O", 0.8993, 0.0058, 0.36], ["O", 0.8473, 0.5241, 0.3523], ["N", 0.273, 0.7637, 0.6135], ["N", 0.0032, 0.3772, 0.5003], ["Al", 0.4696, 0.5428, 0.7384], ["O", 0.3817, 0.8694, 0.2864], ["Zr", 0.653, 0.995, 0.7418], ["O", 0.6537, 0.0402, 0.6234], ["O", 0.832, 0.0323, 0.716], ["Zr", 0.573, 0.5708, 0.3004], ["Zr", 0.7711, 0.8642, 0.4175], ["Zr", 0.2547, 0.1748, 0.745], ["O", 0.2111, 0.436, 0.42], ["O", 0.5549, 0.0985, 0.3698], ["O", 0.697, 0.153, 0.5263], ["O", 0.3635, 0.6062, 0.767], ["Zr", 0.3593, 0.2756, 0.3356], ["O", 0.557, 0.0819, 0.7077], ["O", 0.495, 0.9251, 0.4891], ["Zr", 0.1211, 0.8423, 0.7325], ["Zr", 0.8972, 0.6683, 0.4208], ["Al", 0.3815, 0.2328, 0.4597], ["Al", 0.3273, 0.671, 0.5686], ["N", 0.6752, 0.7795, 0.3442], ["O", 0.4865, 0.1672, 0.4897], ["O", 0.037, 0.5592, 0.4299], ["Zr", 0.8177, 0.5377, 0.5737], ["O", 0.7652, 0.9562, 0.5513], ["Zr", 0.6909, 0.3226, 0.3494], ["O", 0.9422, 0.7883, 0.3485], ["O", 0.3233, 0.0919, 0.3204], ["O", 0.5581, 0.4535, 0.7196], ["Al", 0.548, 0.7416, 0.6462], ["Zr", 0.0025, 0.3829, 0.6093], ["N", 0.1612, 0.2685, 0.325], ["N", 0.0898, 0.4308, 0.7871], ["O", 0.4336, 0.4302, 0.5961], ["O", 0.7733, 0.6786, 0.2747], ["O", 0.9559, 0.7326, 0.6053], ["Al", 0.1048, 0.0521, 0.4529], ["O", 0.729, 0.8091, 0.6464], ["Al", 0.657, 0.7726, 0.5398], ["N", 0.2921, 0.2449, 0.6633], ["Zr", 0.2002, 0.6981, 0.2788], ["Al", 0.4609, 0.7711, 0.4613], ["O", 0.0597, 0.1773, 0.4681], ["Zr", 0.6248, 0.1, 0.4434], ["Al", 0.6265, 0.2329, 0.7536], ["O", 0.4952, 0.8297, 0.6916], ["N", 0.426, 0.7852, 0.3911], ["O", 0.6064, 0.6528, 0.7807], ["N", 0.0028, 0.9884, 0.6416], ["N", 0.2151, 0.7324, 0.7395], ["Al", 0.5786, 0.2065, 0.5501], ["Al", 0.5376, 0.4848, 0.4226], ["Al", 0.5976, 0.9691, 0.5572], ["O", 0.202, 0.5474, 0.3238], ["O", 0.4559, 0.494, 0.3655], ["O", 0.6155, 0.381, 0.5548], ["N", 0.3019, 0.6328, 0.493], ["O", 0.7585, 0.1909, 0.7706], ["O", 0.7973, 0.2603, 0.3099], ["O", 0.3876, 0.3966, 0.2664], ["O", 0.9515, 0.5153, 0.7146], ["O", 0.6851, 0.3278, 0.6939], ["Al", 0.2899, 0.4206, 0.6414], ["O", 0.239, 0.0932, 0.497], ["Zr", 0.3095, 0.9589, 0.5085], ["O", 0.8853, 0.5775, 0.4981], ["O", 0.4982, 0.31, 0.4043], ["Zr", 0.3964, 0.9505, 0.6416], ["N", 0.5147, 0.7697, 0.5778], ["Al", 0.5332, 0.4746, 0.5392], ["O", 0.0267, 0.5657, 0.5759], ["O", 0.6808, 0.6343, 0.5484], ["O", 0.0252, 0.6717, 0.2604], ["O", 0.5825, 0.3877, 0.309], ["O", 0.162, 0.9871, 0.7798], ["Al", 0.6976, 0.2115, 0.6484], ["Al", 0.8863, 0.8037, 0.6502], ["N", 0.6929, 0.41, 0.7924], ["O", 0.2338, 0.4805, 0.5819], ["O", 0.4371, 0.5736, 0.6725], ["O", 0.6084, 0.7656, 0.4733], ["O", 0.9738, 0.2001, 0.5821], ["N", 0.7615, 0.0381, 0.4446], ["Al", 0.8496, 0.8549, 0.3138], ["O", 0.9601, 0.8873, 0.4474], ["O", 0.2543, 0.9909, 0.684], ["O", 0.9122, 0.9858, 0.2654], ["Zr", 0.3492, 0.9561, 0.3566], ["O", 0.7219, 0.5403, 0.6444], ["N", 0.3583, 0.378, 0.7839], ["Zr", 0.855, 0.0362, 0.6326], ["Zr", 0.2277, 0.4193, 0.2734], ["Al", 0.5181, 0.374, 0.7844], ["O", 0.4604, 0.0086, 0.5662], ["N", 0.521, 0.8673, 0.7973], ["Zr", 0.9072, 0.1592, 0.3142], ["O", 0.2981, 0.9534, 0.4302], ["O", 0.9712, 0.2754, 0.3854], ["Al", 0.1217, 0.7634, 0.5855], ["Zr", 0.5329, 0.8208, 0.3191], ["O", 0.9159, 0.7433, 0.712], ["Al", 0.1237, 0.2666, 0.3951], ["Al", 0.0415, 0.5725, 0.5032], ["N", 0.7134, 0.6234, 0.4244], ["O", 0.0904, 0.1906, 0.7542], ["Zr", 0.7888, 0.5296, 0.7185], ["Al", 0.1171, 0.5456, 0.7257], ["O", 0.455, 0.2044, 0.766], ["O", 0.3405, 0.5537, 0.8639], ["Zr", 0.8904, 0.1552, 0.5065], ["N", 0.4188, 0.4112, 0.4828], ["Zr", 0.2295, 0.625, 0.3967], ["O", 0.6947, 0.0089, 0.2895], ["O", 0.7619, 0.307, 0.4249], ["O", 0.459, 0.6549, 0.2755], ["O", 0.8045, 0.3547, 0.6008], ["Al", 0.9386, 0.3748, 0.4303], ["Zr", 0.5207, 0.3572, 0.6461], ["O", 0.1487, 0.7631, 0.5144], ["Zr", 0.5362, 0.7219, 0.8341], ["O", 0.6828, 0.8133, 0.8846], ["O", 0.1971, 0.5596, 0.2224], ["O", 0.8665, 0.2323, 0.6642], ["O", 0.1809, 0.751, 0.3537], ["Zr", 0.2313, 0.4292, 0.4973], ["Zr", 0.9676, 0.2525, 0.7344], ["O", 0.5325, 0.1942, 0.6206], ["H", 0.1169, 0.5266, 0.2013], ["H", 0.8792, 0.9726, 0.23], ["H", 0.9687, 0.318, 0.2295], ["H", 0.6637, 0.0732, 0.2864], ["H", 0.3206, 0.5235, 0.8996], ["H", 0.7777, 0.8542, 0.8904], ["H", 0.0362, 0.4423, 0.8163], ["H", 0.7476, 0.4215, 0.825]]}, "definitions": "The barrier for holes is the channel's valence edge less the insulator's, and that for electrons is the insulator's conduction edge less the channel's. By our own rule, the glass's valence edge passes over one filled level for every 20 anions, which in oxides usually puts it 0.2 to 0.7 eV under the highest, and with nitrogen can put it further. Its conduction edge passes over up to as many empty levels that are spread over fewer than ten atoms.", "run_times": ["r²SCAN and HSE06 on the channel in our DFT code, 2 runs (3 to 12 atoms): 10 to 58 s each on 16 vCPUs (AMD EPYC).", "melt, quench and vibrations of the glass with PET-MAD, 6 runs (114 atoms): 2,313 to 2,635 s each on 4 vCPUs (AMD EPYC).", "r²SCAN relaxation of the glass in our DFT code, 6 runs (114 atoms): 119 to 658 s each on 16 vCPUs (AMD EPYC).", "levels of the glass in our DFT code, once with HSE06 and twice with dielectric-dependent PBE0, 6 runs (114 atoms): 182 to 425 s each on 16 vCPUs (AMD EPYC, Intel Xeon).", "melt and quench of the film with PET-MAD, 16 runs (146 atoms): 2,467 to 2,744 s each on 4 vCPUs (AMD EPYC).", "relaxation of the sheet on the film with PET-MAD and D3, 16 runs (182 atoms): 464 to 958 s each on 4 vCPUs (AMD EPYC).", "r²SCAN+rVV10 relaxation of the stack in our DFT code, 16 runs (182 atoms): 94 to 191 s each on 16 vCPUs (AMD EPYC, Intel Xeon)."]}